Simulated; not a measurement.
{"formula": "Mn3Fe2Ge3", "space_group": "P6_3/mcm", "property": "relaxed structure and formation energy", "method": {"name": "r²SCAN", "program": "dft", "known_error": "On magnetic metals in our tests, it missed measured formation enthalpies by 0.08 eV per atom and volumes by 2% on average. Its competing phases and elements may have used one too. Put on one zero, their energies agreed within 0.13 meV per atom in nine of ten, but about one magnetic run in fifty ended in another state."}, "notes": ["A learned potential took the relaxation's first steps, and DFT finished it. No distortion of lower symmetry was looked for, except any that an order of spins or orbitals brings, so the crystal may be unstable against one.", "The hull is built from a list of measured and predicted phases of these elements, in the same method. Most of those were relaxed by a learned potential and then loosely by DFT, which in a few left the potential's cell as it was.", "In our tests the cohesive energies of 22 transition metals missed by 0.4 eV per atom on average, and a compound carries its elements' errors in proportion.", "The states at the Fermi level are averaged over about 0.1 eV.", "The formation energy is relative to antiferromagnetic δ-Mn (lower in r²SCAN than its usual form), ferromagnetic bcc Fe and diamond Ge.", "Our list of phases has no other structure of this formula, so none was compared.", "r²SCAN puts the magnetic metals Cr, Fe and Co too low in energy beside many of their compounds, so one that has been made can seem unstable, most of all where that element is among its competing phases. In our tests, the formation energies of CoSb, Co₂P, Zr₂Co, HfCo₂, FeGe, FeSi and Cr₃Si lay about 0.1 to 0.2 eV per atom above measured ones, but those of Pt's alloys with Cr or Fe (CrPt₃, FePt, FePt₃ and Fe₃Pt) lay about as far below.", "r²SCAN can give a metal moments that are too large, or that the real one lacks, and can choose the wrong order.", "r²SCAN's large moments on Mn made several metals' volumes over 5% too large in our tests."], "values": {"formation_energy_eV_per_atom": -0.143, "energy_above_hull_meV_per_atom": 15, "cohesive_energy_eV_per_atom": 3.98, "band_gap_eV": 0.0, "states_at_fermi_level_per_eV_per_atom": 0.44, "unenhanced_sommerfeld_coefficient_mJ_per_K2_per_mol_of_atoms": 1.04, "density_g_per_cm3": 7.51, "volume_Å3_per_atom": 13.67, "magnetic_order": "ferromagnetic", "kind_of_order_is_decided_in_this_method": true, "net_moment_μB_per_formula_unit": 14.55, "dimensions_of_bonding": 3, "is_polar": false, "nearest_neighbours_Å": {"Fe–Fe": 2.45, "Mn–Ge": 2.47}, "neighbours": {"Mn": "5 Ge (2 at 2.47, 1 at 2.61 and 2 at 2.68 Å), 6 Mn (4 at 3.01 and 2 at 3.03 Å) and 4 Fe at 3.03 Å", "Fe": "2 Fe at 2.45 Å, 6 Ge at 2.53 Å and 6 Mn at 3.03 Å", "Ge": "5 Mn (2 at 2.47, 1 at 2.61 and 2 at 2.68 Å), 4 Fe at 2.53 Å and 2 Ge at 2.88 Å"}, "lowest_mixture_of_other_formulas": [{"formula": "MnFeGe", "space_group": "Pnma", "share_of_atoms": 0.625, "formation_energy_eV_per_atom": -0.157, "structure_is_by_analogy": true}, {"formula": "Mn4FeGe3", "space_group": "P-31m", "share_of_atoms": 0.333, "formation_energy_eV_per_atom": -0.181, "structure_is_from": "the Materials Project"}, {"formula": "Ge", "share_of_atoms": 0.042}], "energy_above_that_mixture_meV_per_atom": 15}, "structure": {"cell": {"a": 7.183, "c": 4.895}, "sites": [["Mn", "6g", 0.2432, 0, 0.25], ["Fe", "4d", "1/3", "2/3", 0], ["Ge", "6g", 0.6061, 0, 0.25]], "relaxed_in": "r²SCAN", "before_relaxation": {"source": "a calculated one from the Alexandria database", "space_group": "P6_3/mcm", "cell": {"a": 7.107, "c": 4.861}, "sites": [["Mn", "6g", 0.2385, 0, 0.25], ["Fe", "4d", "1/3", "2/3", 0], ["Ge", "6g", 0.6048, 0, 0.25]]}}, "notes_on_the_results": {"notes": ["The relaxed crystal is itself among the listed phases, one from Alexandria."]}, "run_times": {"relaxation_and_ground_state": ["The learned potential PET-OMat, first guess at the structure, which DFT may not use (16 atoms): 10 s on 4 vCPUs (Intel Xeon).", "r²SCAN single point, 5 runs (spin-polarised): from 5 s (16 atoms, 80 k-points) to 89 s (32 atoms, 144 k-points, light settings) on 16 vCPUs, summing to 3.0 min.", "r²SCAN single point, 14 runs (spin-polarised): from 23 s to 2.8 min (both of those: 16 atoms, 288 k-points, light settings) on 4 vCPUs, summing to 18 min.", "r²SCAN relaxation, 2 runs (16 atoms, 216 k-points, spin-polarised, 7 steps): 51 s to 2.4 min each on 4 vCPUs.", "r²SCAN relaxation (32 atoms, 108 k-points, spin-polarised, 6 steps): 37 s on 16 vCPUs (AMD EPYC).", "r²SCAN single point with band energies (16 atoms, 490 k-points, bands at 108 k-points, spin-polarised): 20 s on 16 vCPUs (AMD EPYC).", "Together these used 2.5 vCPU-hours."]}}